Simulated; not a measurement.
{"title": "Selective deposition: Hf(NMe₂)₄ [tetrakis(dimethylamido)hafnium] on a layer of the inhibitor IMe [1,3-dimethylimidazol-2-ylidene] on bare W(110)", "layer": {"each_molecule_binds_by": "IMe → C₅H₇N₂* + ½ H₂", "molecules_in_the_full_cell": 5, "molecules_per_nm2": 3.4, "note": "The layer is taken as given here, whether or not it would form and last at a process's temperature."}, "notation": "A star marks what is bound to the surface, and an inhibitor's group is written as its formula in square brackets.", "series": [{"series": "Selective deposition: Hf(NMe₂)₄ [tetrakis(dimethylamido)hafnium] on a layer of IMe [1,3-dimethylimidazol-2-ylidene] on each surface", "what_changes": "the surface"}, {"series": "Selective deposition: each precursor on a layer of IMe [1,3-dimethylimidazol-2-ylidene] on bare W(110)", "what_changes": "the precursor"}, {"series": "Selective deposition: Hf(NMe₂)₄ [tetrakis(dimethylamido)hafnium] on a layer of each inhibitor on bare W(110)", "what_changes": "the inhibitor"}], "method": {"slab": "The slab was cut from the bulk crystal, with 4 atomic layers. The lowest 2 are held at the bulk's places. Its pattern was then repeated in a wider cell. Learned potentials proposed the layer's packing. For this record DFT relaxed all but the 42 held atoms of the slab's 154 (W₈₄C₂₅H₃₅N₁₀), in a periodic cell of 12.94 by 12.94 Å at 118° (1.48 nm²) that is 30 Å high. Those atoms and that height are the full layer's.", "dft": "Plane-wave PAW DFT, with a cutoff of 510 eV (around which the plane waves fade out), a 2×2 mesh of k-points shifted from Γ by 0.5 and 0.5 of a step, Gaussian smearing of 0.2 eV and a dipole correction. Each gas is one molecule in a box, at the same cutoff. Structures were converged on r²SCAN+rVV10's own forces, to 0.05 eV/Å, or at worst 0.1, unless a doubt says otherwise, by our optimiser, in which a learned potential only chooses the next point. Each energy is then a single point with a search for lower electronic states, magnetic ones included. The values in optB88-vdW and rev-vdW-DF2 are such single points on r²SCAN+rVV10's structures, and not those methods' own minima or saddles.", "search": "The structures were proposed by the potential PET-MAD (PET-MAD-S 1.6, learned from r²SCAN without spin), with D3(BJ) added. For binding, the whole precursor was dropped on the layer from up to 30 starts, and the lowest were briefly annealed with the layer. A reaction's own start counts as bound too, unless the potential's way in to it has a hump that would hinder it. A lower start behind such a hump is noted, or listed as a reaction if it binds by over 1.8 eV. Each search's energies count from the lowest, in DFT, of a few forms of the layer alone, among them any lower one that it had itself made. These reactions were searched, unless a note says otherwise: the sort that is fastest on the clean face and up to two others, at the roomiest places that the layer leaves, and the likeliest of a few sorts of attack on the inhibitor. For each, the precursor was lowered into the layer from up to 30 starts, held with its bonds half made, and annealed. The lowest structures were climbed to saddles, or scanned along those bonds. Where the top was low, the precursor was also drawn back out by stages, to look for a higher point on its way in. DFT then converged the best path's top and its products, but didn't follow the path between them. A saddle has a negative curvature in DFT along the reacting bonds, and may have soft unstable motions besides. Where none was reached, the top is a structure that springs held, without the springs' energy, which can lie above or below the true saddle. Where the way in has a top too, the values are for the one whose free energy at 500 K is estimated to be higher, and each rate takes whichever is higher by its own method and temperature. A second learned potential also annealed some of the best structures, and its structure is used where DFT found that clearly lower. A lower pose or path, or another reaction altogether, may exist.", "states": "All of these are r²SCAN+rVV10's, unless a key names another method. An atom's number is its place in the cell, and a bonded neighbour is any atom within about 1.3 times the sum of the covalent radii, which at a saddle can be a mere contact. Energies count from the surface before the step, with any arriving gas far away. The dipole is the whole cell's, and is positive where its positive end is on top. The room above a site is the mean distance to the inhibitors' nearest heavy atom from points 1.5, 3 and 4.5 Å above it, each counted up to 6 Å. Positions are those of the precursor and the atoms that hold it, with the vacuum along +z.", "rates": "Rates are by transition-state theory, from each named method's energies on r²SCAN+rVV10's structures, with a value for each temperature. The spread is the range of the methods' logarithms. rev-vdW-DF2 and optB88-vdW are close kin, so their agreement shows little. Gases are ideal, with their translation, rigid rotation, symmetry number and spin. Estimated vibrations come from a rule of ours, which turns a gas's rigid motions into soft vibrations and is fitted to calculated ones, so their prefactors are only typical ones. On 919 calculated states, most of them outside that fit, it misses the free energy's thermal part by 12% on average (about 13-fold in a rate at 280 °C), and by far more with bulky ligands, so it's shifted to match a like calculated state where there is one. For a bulky precursor that is bonded or reacting on an insulator's layer, that shift instead comes from fits of ours to how tightly its structure is held, made on about 4,000 calculated states. With each face left out in turn, they miss those states' thermal part by 5% on average (about threefold in a rate at 250 °C). They're less sure in the most crowded states, and at a top that is no saddle. On a conductor's layer the same fits are used, and are less sure, since they were made on insulators. They're corrected there by half of their mean miss on the clean face, for that precursor or else for others. Every site is taken to cover 0.2 nm², to match the calculated one, to ignore its neighbours and to trap each molecule that strikes it while it's empty. Desorption follows from that by detailed balance. “At once” marks a constant over kT/h, about 10¹³ s⁻¹, where this theory fails and no spread is given. A reaction's rate is how fast an unreacted site is converted for good, if that were its only reaction. A product can fall back until its by-product leaves, or until a further step uses it up, which is assumed to take a second. Only the time that a site spends unreacted is counted, so a rate can exceed that step's. An H atom that splits off an arriving molecule on a metal is assumed not to return. The rate includes the wait for a molecule, so it can't exceed the collisions, and methods that all reach that limit may still differ on the barrier. Tunnelling, other conformers and a weakly bound molecule's free gliding are left out, so the spread isn't the whole error. These are single steps on an ideal face, and not rates of growth."}, "known_errors": ["This method's transition states missed our check against measurements: r²SCAN+rVV10 put 18 of 19, mostly of small molecules on silicon and metals, lower against the gas than experiments do, and was off by 0.38 eV on average (76% of their mean size, or 3.7 decades in a rate at 250 °C), and rev-vdW-DF2 by 0.30 eV (59%). A second check judged r²SCAN+rVV10's mean errors by pass marks that we fixed beforehand. Its measurements are mostly of small molecules, and its desorptions mostly of weakly bound ones, near 200 K. The 55 free-energy barriers to desorption from metals were 22% off, mostly too high, which passes, but is no better than guessing one value for all (rev-vdW-DF2 was 30% off, mostly too low, and misses). Without Au and Ag r²SCAN+rVV10's error is 32%, which would miss. The 31 on bare oxides and graphite were 18% off, which passes (rev-vdW-DF2 was 29% off, and misses). The 20 prefactors of desorption were 1.5 decades off, mostly too high, which only just passes, but is no better than guessing one value for all. The 16 free-energy barriers to a first reaction on metals were 26% off, mostly too low, which misses (rev-vdW-DF2 was 26% off, mostly too low, and misses). The 14 free-energy barriers to a layer's decomposition on metals were 51% off, mostly too high, which misses, and is no better than guessing one value for all (rev-vdW-DF2 was 50% off, and misses). The worst was four times too high, in a perfect layer that left its fragments no free site, and 3 more layers gave no value. The 10 chances that a precursor reacts at a collision were 4.2 decades off, too high in 8, which misses, and is no better than guessing one value for all (rev-vdW-DF2 was 4.0 decades off, too high in 8, and misses). About half of those references are our estimates from the dose that saturates a face, whereas the calculation is for its best site. The 12 chances that H₂ or CH₄ reacts at a collision with a metal were 1.6 decades off, too high in 12, which passes (rev-vdW-DF2 was 1.0 decades off, too high in 10, and passes). The 43 full layers' densities were 27% off, which misses. On metals the outcome was right for 42 of 43 molecules that react on heating, and 18 of 27 that leave whole, which misses. Another 5 of its slowest cases hadn't ended. No rate was checked for a precursor of Mo, Ru or Hf, on a native oxide, or for any precursor on a layer.", "The layer is one packing in a small periodic cell, on an ideal slab, and a missing molecule repeats in every cell. A real layer has a range of gaps, and boundaries and dirt, and can spread aside to make room. A co-reactant can also change it, as by hydrolysing a silane's remaining ligands. So these numbers don't say whether a real film grows. No barrier in a layer has been checked against a measurement.", "Forty cases on layers were searched again, from another seed and with twice the effort. In r²SCAN+rVV10, 76 bound states moved by 0.06 eV on average (5% of the binding), and three were lower by 0.2 to 0.9 eV. 126 reactions' tops moved by 0.15 eV (13% of their mean distance from the gas's level): 12 were lower by 0.2 to 1.3 eV, and 14 higher by 0.2 to 1.0. So the fastest rate at 250 °C moved over a hundredfold on 17 of 75 faces. Both searches share their potentials and their rules for sites, and can miss the same path.", "Outside the rates, energies are electronic ones, extrapolated to no smearing, with no zero-point, thermal or entropy terms and no spin–orbit coupling. They hold for this slab and coverage, and the slab's size wasn't varied for this case.", "These are calculated steps on ideal slabs, and no forecast of whether or where a film grows, even where the methods agree. A rule that we built on such steps called 22 of 50 published cases of selective deposition rightly (44%), where always saying “no selectivity” gets 25."], "on_the_full_layer": {"the_layer_alone": {"room_above_the_roomiest_site_Å": 2.9, "work_function_eV": 1.91, "dipole_e_Å": 2.57}, "binding": {"value": {"quantity": "adsorption energy of the whole precursor, which is negative where it binds", "eV": {"r²SCAN+rVV10": -0.75, "optB88-vdW": -0.88, "rev-vdW-DF2": -0.59}, "agreement": "The slab's 3 methods with dispersion agree on the sign, and span 0.29 eV, or 39% of r²SCAN+rVV10's value."}, "held_by": "no bond or hydrogen bond, going by distances", "shortest_distances_Å": {"its H to an inhibitor's C": 2.51}, "height_of_its_Hf_above_the_undisturbed_layer's_highest_heavy_atom_Å": 3.0, "bader_charge_of_the_bound_molecule_e": -0.03}, "reactions": [{"sort": "scission of one of its C–H bonds", "equation": "Hf(NMe₂)₄ → C₈H₂₃HfN₄* + H*, by C–H scission", "outcome": "DFT converged a saddle, which in the learned potential leads from the whole precursor to the products. On the way in between the inhibitors, the potential found no hump that lay above both its own top of the reaction and a level 1.1 eV under the gas.", "values": [{"quantity": "energy of the saddle, from the layer and the gas apart", "eV": {"r²SCAN+rVV10": 0.89, "optB88-vdW": 0.78, "rev-vdW-DF2": 1.1}, "agreement": "The slab's 3 methods with dispersion agree on the sign, and span 0.32 eV, or 36% of r²SCAN+rVV10's value."}, {"quantity": "barrier, from the bound precursor to the saddle", "eV": {"r²SCAN+rVV10": 1.64, "optB88-vdW": 1.66, "rev-vdW-DF2": 1.68}, "agreement": "The slab's 3 methods with dispersion span 0.04 eV, or 2% of r²SCAN+rVV10's value."}, {"quantity": "that top less the same reaction's on the clean face, each from its own reactants apart, in its own cell and at its own best site, which needn't be the same one", "eV": {"r²SCAN+rVV10": 4.51, "optB88-vdW": 3.71, "rev-vdW-DF2": 4.14}, "agreement": "The slab's 3 methods with dispersion agree on the sign, and span 0.80 eV, or 18% of r²SCAN+rVV10's value."}, {"quantity": "reaction energy with all the products on the surface, from the layer and the gas apart", "eV": {"r²SCAN+rVV10": 0.17, "optB88-vdW": 0.12, "rev-vdW-DF2": 0.46}, "agreement": "The slab's 3 methods with dispersion agree on the sign, and span 0.34 eV, or 200% of r²SCAN+rVV10's value."}], "states": [{"state": "the reaction's top", "energy_eV": 0.89, "lengths_Å": {"C156–H160": 1.68, "H160–W65": 1.86, "C156–W65": 2.6}, "height_of_its_Hf_above_the_undisturbed_layer's_highest_heavy_atom_Å": 1.1, "bonded_neighbours_Å": {"W65": "H160 1.86, C156 2.60, 10 W at 2.73 to 3.19", "C156": "H161 1.09, H159 1.09, N157 1.44, W65 2.60", "H160": "W65 1.86"}, "bader_charges_e": {"W65": 0.21, "C156": 0.17, "H160": -0.26}, "work_function_eV": 1.97, "dipole_e_Å": 2.52}, {"state": "the products on the surface", "energy_eV": 0.17, "lengths_Å": {"C156–H160": 2.45, "H160–W65": 1.98, "C156–W65": 2.36}, "height_of_its_Hf_above_the_undisturbed_layer's_highest_heavy_atom_Å": 1.0, "bonded_neighbours_Å": {"W65": "H160 1.98, C156 2.36, 10 W at 2.70 to 3.27", "C156": "H159 1.09, H161 1.09, N157 1.49, W65 2.36", "H160": "W70 1.89, W69 1.91, W65 1.98"}, "bader_charges_e": {"W65": 0.39, "C156": -0.01, "H160": -0.47}, "work_function_eV": 2.15, "dipole_e_Å": 2.37}], "positions_Å": {"the reaction's top": "W65 2.11 6.57 12.75; Hf155 2.39 7.88 18.33; C156 2.17 6.92 15.33; N157 2.12 8.00 16.27; C158 1.53 9.27 15.89; H159 1.21 6.42 15.14; H160 2.86 7.70 14.02; H161 2.92 6.19 15.63; H162 1.81 10.05 16.62; H163 0.44 9.28 15.79; H164 1.92 9.66 14.92; C165 0.18 7.52 20.46; N166 0.62 8.23 19.27; C167 -0.32 9.28 18.93; H168 -0.81 7.05 20.32; H169 0.89 6.73 20.72; H170 0.10 8.19 21.32; H171 0.02 9.83 18.05; H172 -0.42 10.00 19.75; H173 -1.33 8.89 18.72; C174 4.08 5.96 20.17; N175 3.09 6.16 19.14; C176 2.32 4.96 18.91; H177 4.65 6.87 20.34; H178 4.78 5.16 19.91; H179 3.61 5.67 21.13; H180 1.59 5.10 18.10; H181 2.97 4.12 18.61; H182 1.76 4.64 19.81; C183 5.05 9.23 18.97; N184 3.61 9.33 19.13; C185 3.25 10.39 20.05; H186 5.32 8.36 18.35; H187 5.48 10.12 18.48; H188 5.55 9.11 19.94; H189 3.68 10.21 21.04; H190 3.62 11.37 19.71; H191 2.17 10.45 20.15"}}, {"sort": "scission of its Hf–NMe₂ bond", "equation": "Hf(NMe₂)₄ → Hf(NMe₂)₃* + NMe₂*", "outcome": "DFT converged a saddle, which in the learned potential leads from the whole precursor to the products. On the way in between the inhibitors, the potential found no hump that lay above both its own top of the reaction and a level 1.1 eV under the gas.", "values": [{"quantity": "energy of the saddle, from the layer and the gas apart", "eV": {"r²SCAN+rVV10": 1.97, "optB88-vdW": 1.95, "rev-vdW-DF2": 2.25}, "agreement": "The slab's 3 methods with dispersion agree on the sign, and span 0.30 eV, or 15% of r²SCAN+rVV10's value."}, {"quantity": "barrier, from the bound precursor to the saddle", "eV": {"r²SCAN+rVV10": 2.72, "optB88-vdW": 2.83, "rev-vdW-DF2": 2.83}, "agreement": "The slab's 3 methods with dispersion span 0.11 eV, or 4% of r²SCAN+rVV10's value."}, {"quantity": "that top less the same reaction's on the clean face, each from its own reactants apart, in its own cell and at its own best site, which needn't be the same one", "eV": {"r²SCAN+rVV10": 5.55, "optB88-vdW": 4.92, "rev-vdW-DF2": 5.25}, "agreement": "The slab's 3 methods with dispersion agree on the sign, and span 0.63 eV, or 11% of r²SCAN+rVV10's value."}, {"quantity": "reaction energy with all the products on the surface, from the layer and the gas apart", "eV": {"r²SCAN+rVV10": 1.66, "optB88-vdW": 1.54, "rev-vdW-DF2": 1.85}, "agreement": "The slab's 3 methods with dispersion agree on the sign, and span 0.31 eV, or 19% of r²SCAN+rVV10's value."}], "states": [{"state": "the reaction's top", "energy_eV": 1.97, "lengths_Å": {"Hf155–N157": 2.73, "N157–W71": 2.32}, "height_of_its_Hf_above_the_undisturbed_layer's_highest_heavy_atom_Å": 0.5, "bonded_neighbours_Å": {"W71": "N157 2.32, 10 W at 2.73 to 3.24", "Hf155": "N166 2.03, N184 2.04, N175 2.04, N157 2.73, H159 2.30, H163 2.31, C158 2.50, C156 2.68", "N157": "C158 1.44, C156 1.45, W71 2.32, Hf155 2.73"}, "bader_charges_e": {"W71": 0.26, "Hf155": 2.34, "N157": -1.16}, "work_function_eV": 1.71, "dipole_e_Å": 2.74}, {"state": "the products on the surface", "energy_eV": 1.66, "lengths_Å": {"Hf155–N157": 3.53, "N157–W71": 2.18}, "height_of_its_Hf_above_the_undisturbed_layer's_highest_heavy_atom_Å": 1.2, "bonded_neighbours_Å": {"W71": "N157 2.18, 10 W at 2.70 to 3.24", "Hf155": "N184 2.00, N175 2.02, N166 2.02, H163 2.16, C158 2.72", "N157": "C158 1.40, C156 1.43, W71 2.18"}, "bader_charges_e": {"W71": 0.31, "Hf155": 2.27, "N157": -1.14}, "work_function_eV": 1.41, "dipole_e_Å": 2.98}]}], "not_searched": ["No attack on the inhibitor was searched, since none of the usual sorts suits it and this precursor."], "rates": {"celsius": [150, 250, 350], "gas_pressure_Pa": 10, "log10_collisions_with_a_site_per_second": [4.1, 4.1, 4.0], "the_whole_molecule": {"vibrations": "estimated", "entropy_of_adsorption_J_per_mol_K_at_250_C_and_1_bar": -215, "desorption": {"log10_prefactor_per_second_at_250_C": 19.1, "arrhenius_activation_energy_eV_at_250_C": {"r²SCAN+rVV10": 0.64, "optB88-vdW": 0.77}, "log10_rate_constant_per_second": {"r²SCAN+rVV10": [11.5, 13.0, "at once"], "rev-vdW-DF2": ["at once", "at once", "at once"], "optB88-vdW": [9.9, 11.7, 12.9]}}, "log10_share_of_sites_taken_if_it_did_not_react": {"r²SCAN+rVV10": [-7.3, -8.9, -9.9], "rev-vdW-DF2": [-9.3, -10.5, -11.2], "optB88-vdW": [-5.8, -7.6, -8.8], "spread": [3.5, 2.9, 2.4]}}, "reactions": [{"equation": "Hf(NMe₂)₄ → C₈H₂₃HfN₄* + H*, by C–H scission", "note": "By r²SCAN+rVV10 at 150 °C its H could return within a second, so its rate holds only if that H is carried off.", "vibrations": "estimated", "over_its_transition_state_from_the_bound_molecule": {"log10_prefactor_per_second_at_250_C": 10.2, "arrhenius_activation_energy_eV_at_250_C": {"r²SCAN+rVV10": 1.44, "rev-vdW-DF2": 1.49, "optB88-vdW": 1.47}, "log10_rate_constant_per_second": {"r²SCAN+rVV10": [-7.0, -3.7, -1.5], "rev-vdW-DF2": [-7.5, -4.1, -1.8], "optB88-vdW": [-7.2, -3.9, -1.6], "spread": [0.5, 0.4, 0.3]}}, "log10_reverse_rate_constant_per_second": {"r²SCAN+rVV10": [4.4, 6.1, 7.3], "rev-vdW-DF2": [5.4, 6.9, 8.0], "optB88-vdW": [5.1, 6.7, 7.7], "spread": [1.0, 0.8, 0.7]}, "log10_chance_that_a_colliding_molecule_reacts_before_it_leaves": {"r²SCAN+rVV10": [-18.4, -16.6, -15.4], "rev-vdW-DF2": [-20.9, -18.7, -17.1], "optB88-vdW": [-17.2, -15.6, -14.5], "spread": [3.7, 3.1, 2.6]}, "log10_rate_per_site_per_second_if_it_were_the_only_reaction": {"r²SCAN+rVV10": [-14.3, -12.6, -11.3], "rev-vdW-DF2": [-16.8, -14.6, -13.0], "optB88-vdW": [-13.0, -11.5, -10.5], "spread": [3.8, 3.1, 2.5]}}, {"equation": "Hf(NMe₂)₄ → Hf(NMe₂)₃* + NMe₂*", "note": "By r²SCAN+rVV10 at 150 °C its product mostly falls back, so its rate rests on the assumed further step, and would be higher if that is quicker.", "vibrations": "estimated", "over_its_transition_state_from_the_bound_molecule": {"log10_prefactor_per_second_at_250_C": 8.5, "log10_rate_constant_per_second": {"r²SCAN+rVV10": [-22.9, -16.9, -12.8], "rev-vdW-DF2": [-24.3, -18.1, -13.8], "optB88-vdW": [-24.3, -18.1, -13.8], "spread": [1.4, 1.2, 1.0]}}, "log10_rate_per_site_per_second_if_it_were_the_only_reaction": {"r²SCAN+rVV10": [-37.3, -33.7, -31.2], "rev-vdW-DF2": [-39.6, -35.5, -32.7], "optB88-vdW": [-35.9, -32.5, -30.2], "spread": [3.7, 3.0, 2.5]}}]}}, "on_the_layer_with_one_molecule_missing": {"the_layer_alone": {"room_above_the_roomiest_site_Å": 3.6, "work_function_eV": 2.11, "dipole_e_Å": 2.4}, "binding": {"value": {"quantity": "adsorption energy of the whole precursor, which is negative where it binds", "eV": {"r²SCAN+rVV10": -1.03, "optB88-vdW": -1.18, "rev-vdW-DF2": -0.85}, "agreement": "The slab's 3 methods with dispersion agree on the sign, and span 0.33 eV, or 32% of r²SCAN+rVV10's value."}, "held_by": "no bond or hydrogen bond, going by distances", "shortest_distances_Å": {"its H to the face's W": 2.75}, "height_of_its_Hf_above_the_undisturbed_layer's_highest_heavy_atom_Å": 1.9, "bader_charge_of_the_bound_molecule_e": -0.06}, "reactions": [{"sort": "scission of one of its C–H bonds", "equation": "Hf(NMe₂)₄ → C₈H₂₃HfN₄* + H*, by C–H scission", "outcome": "DFT converged a saddle, which in the learned potential leads from the whole precursor to the products. On the way in between the inhibitors, the potential found no hump that lay above both its own top of the reaction and a level 1.1 eV under the gas.", "values": [{"quantity": "energy of the saddle, from the layer and the gas apart", "eV": {"r²SCAN+rVV10": -0.35, "optB88-vdW": -0.38, "rev-vdW-DF2": -0.13}, "agreement": "The slab's 3 methods with dispersion agree on the sign, and span 0.25 eV, or 71% of r²SCAN+rVV10's value."}, {"quantity": "barrier, from the bound precursor to the saddle", "eV": {"r²SCAN+rVV10": 0.68, "optB88-vdW": 0.79, "rev-vdW-DF2": 0.73}, "agreement": "The slab's 3 methods with dispersion span 0.11 eV, or 16% of r²SCAN+rVV10's value."}, {"quantity": "that top less the same reaction's on the clean face, each from its own reactants apart, in its own cell and at its own best site, which needn't be the same one", "eV": {"r²SCAN+rVV10": 3.27, "optB88-vdW": 2.54, "rev-vdW-DF2": 2.91}, "agreement": "The slab's 3 methods with dispersion agree on the sign, and span 0.73 eV, or 22% of r²SCAN+rVV10's value."}, {"quantity": "reaction energy with all the products on the surface, from the layer and the gas apart", "eV": {"r²SCAN+rVV10": -1.42, "optB88-vdW": -1.21, "rev-vdW-DF2": -1.01}, "agreement": "The slab's 3 methods with dispersion agree on the sign, and span 0.41 eV, or 29% of r²SCAN+rVV10's value."}], "states": [{"state": "the reaction's top", "energy_eV": -0.35, "lengths_Å": {"C142–H145": 1.5, "H145–W71": 1.83, "C142–W71": 2.51}, "height_of_its_Hf_above_the_undisturbed_layer's_highest_heavy_atom_Å": 1.0, "bonded_neighbours_Å": {"W71": "H145 1.83, C142 2.51, 10 W at 2.70 to 3.17", "C142": "H147 1.10, H146 1.10, N143 1.43, W71 2.51", "H145": "W71 1.83"}, "bader_charges_e": {"W71": 0.18, "C142": 0.17, "H145": -0.17}, "work_function_eV": 2.24, "dipole_e_Å": 2.3}, {"state": "the products on the surface", "energy_eV": -1.42, "lengths_Å": {"C142–H145": 2.84, "H145–W71": 1.94, "C142–W71": 2.26}, "height_of_its_Hf_above_the_undisturbed_layer's_highest_heavy_atom_Å": 0.6, "bonded_neighbours_Å": {"W71": "H145 1.94, C142 2.26, 10 W at 2.69 to 3.24", "C142": "H147 1.09, H146 1.17, N143 1.45, W71 2.26, W75 2.66", "H145": "W66 1.92, W71 1.94, W67 2.07"}, "bader_charges_e": {"W71": 0.38, "C142": 0.0, "H145": -0.49}, "work_function_eV": 2.26, "dipole_e_Å": 2.28}], "positions_Å": {"the reaction's top": "W71 1.91 9.29 12.73; Hf141 1.42 9.17 18.10; C142 1.99 9.12 15.23; N143 1.32 9.91 16.22; C144 1.25 11.32 15.96; H145 0.92 8.87 14.20; H146 3.01 9.47 15.03; H147 2.04 8.07 15.54; H148 2.25 11.75 15.74; H149 0.82 11.85 16.82; H150 0.62 11.53 15.08; C151 1.60 6.00 17.65; N152 1.29 7.16 18.45; C153 1.15 6.79 19.85; H154 0.83 5.22 17.76; H155 1.64 6.24 16.58; H156 2.56 5.55 17.93; H157 0.94 7.66 20.47; H158 2.06 6.31 20.25; H159 0.31 6.08 20.00; C160 4.26 10.49 17.90; N161 3.27 9.80 18.69; C162 3.80 9.42 19.98; H163 5.16 9.88 17.76; H164 4.58 11.43 18.38; H165 3.87 10.74 16.91; H166 4.68 8.77 19.89; H167 4.11 10.30 20.57; H168 3.05 8.89 20.58; C169 0.19 11.52 19.74; N170 0.05 10.16 19.27; C171 -1.16 9.54 19.77; H172 1.13 11.95 19.39; H173 -0.63 12.16 19.38; H174 0.19 11.57 20.84; H175 -1.26 8.51 19.40; H176 -1.19 9.51 20.87; H177 -2.07 10.09 19.45"}}, {"sort": "scission of its Hf–NMe₂ bond", "equation": "Hf(NMe₂)₄ → Hf(NMe₂)₃* + NMe₂*", "outcome": "DFT converged a saddle, which in the learned potential leads from the whole precursor to the products. On the way in between the inhibitors, the potential found no hump that lay above both its own top of the reaction and a level 1.1 eV under the gas.", "values": [{"quantity": "energy of the saddle, from the layer and the gas apart", "eV": {"r²SCAN+rVV10": 0.88, "optB88-vdW": 1.01, "rev-vdW-DF2": 1.2}, "agreement": "The slab's 3 methods with dispersion agree on the sign, and span 0.32 eV, or 36% of r²SCAN+rVV10's value."}, {"quantity": "barrier, from the bound precursor to the saddle", "eV": {"r²SCAN+rVV10": 1.91, "optB88-vdW": 2.18, "rev-vdW-DF2": 2.05}, "agreement": "The slab's 3 methods with dispersion span 0.27 eV, or 14% of r²SCAN+rVV10's value."}, {"quantity": "that top less the same reaction's on the clean face, each from its own reactants apart, in its own cell and at its own best site, which needn't be the same one", "eV": {"r²SCAN+rVV10": 4.46, "optB88-vdW": 3.97, "rev-vdW-DF2": 4.2}, "agreement": "The slab's 3 methods with dispersion agree on the sign, and span 0.49 eV, or 11% of r²SCAN+rVV10's value."}, {"quantity": "reaction energy with all the products on the surface, from the layer and the gas apart", "eV": {"r²SCAN+rVV10": 0.59, "optB88-vdW": 0.64, "rev-vdW-DF2": 0.84}, "agreement": "The slab's 3 methods with dispersion agree on the sign, and span 0.25 eV, or 42% of r²SCAN+rVV10's value."}], "states": [{"state": "the reaction's top", "energy_eV": 0.88, "lengths_Å": {"Hf141–N143": 2.75, "N143–W72": 2.71}, "height_of_its_Hf_above_the_undisturbed_layer's_highest_heavy_atom_Å": 0.3, "bonded_neighbours_Å": {"W72": "10 W at 2.62 to 3.16", "Hf141": "N170 2.00, N152 2.03, N161 2.04, N143 2.75, H150 2.25, C144 2.51, C142 2.57", "N143": "C144 1.44, C142 1.45, W71 2.24, Hf141 2.75"}, "bader_charges_e": {"W72": 0.07, "Hf141": 2.34, "N143": -1.2}, "work_function_eV": 1.81, "dipole_e_Å": 2.65}, {"state": "the products on the surface", "energy_eV": 0.59, "lengths_Å": {"Hf141–N143": 3.26, "N143–W72": 2.28}, "height_of_its_Hf_above_the_undisturbed_layer's_highest_heavy_atom_Å": 0.6, "bonded_neighbours_Å": {"W72": "N143 2.28, 10 W at 2.66 to 3.19", "Hf141": "N170 2.00, N161 2.03, N152 2.03, H150 2.25, H148 2.31, H147 2.34, C144 2.62, C142 2.72", "N143": "C144 1.43, C142 1.44, W71 2.27, W72 2.28"}, "bader_charges_e": {"W72": 0.22, "Hf141": 2.31, "N143": -1.18}, "work_function_eV": 1.61, "dipole_e_Å": 2.81}]}], "not_searched": ["No attack on the inhibitor was searched, since none of the usual sorts suits it and this precursor."], "rates": {"celsius": [150, 250, 350], "gas_pressure_Pa": 10, "log10_collisions_with_a_site_per_second": [4.1, 4.1, 4.0], "the_whole_molecule": {"vibrations": "estimated", "entropy_of_adsorption_J_per_mol_K_at_250_C_and_1_bar": -215, "desorption": {"log10_prefactor_per_second_at_250_C": 19.1, "arrhenius_activation_energy_eV_at_250_C": {"r²SCAN+rVV10": 0.92, "rev-vdW-DF2": 0.74, "optB88-vdW": 1.06}, "log10_rate_constant_per_second": {"r²SCAN+rVV10": [8.1, 10.2, 11.6], "rev-vdW-DF2": [10.3, 12.0, 13.1], "optB88-vdW": [6.4, 8.8, 10.5], "spread": [3.9, 3.2, 2.6]}}, "log10_share_of_sites_taken_if_it_did_not_react": {"r²SCAN+rVV10": [-4.0, -6.1, -7.6], "rev-vdW-DF2": [-6.1, -7.9, -9.1], "optB88-vdW": [-2.3, -4.8, -6.4], "spread": [3.8, 3.1, 2.7]}}, "reactions": [{"equation": "Hf(NMe₂)₄ → C₈H₂₃HfN₄* + H*, by C–H scission", "note": "By r²SCAN+rVV10 at 150 °C its H could return within a second, so its rate holds only if that H is carried off.", "vibrations": "estimated", "over_its_transition_state_from_the_bound_molecule": {"log10_prefactor_per_second_at_250_C": 11.4, "arrhenius_activation_energy_eV_at_250_C": {"r²SCAN+rVV10": 0.5, "rev-vdW-DF2": 0.54, "optB88-vdW": 0.61}, "log10_rate_constant_per_second": {"r²SCAN+rVV10": [5.5, 6.6, 7.4], "rev-vdW-DF2": [5.0, 6.2, 7.0], "optB88-vdW": [4.2, 5.6, 6.5], "spread": [1.3, 1.0, 0.9]}}, "log10_reverse_rate_constant_per_second": {"r²SCAN+rVV10": [0.4, 2.9, 4.6], "rev-vdW-DF2": [2.6, 4.7, 6.2], "optB88-vdW": [3.3, 5.3, 6.6], "spread": [2.9, 2.4, 2.0]}, "log10_chance_that_a_colliding_molecule_reacts_before_it_leaves": {"r²SCAN+rVV10": [-2.6, -3.6, -4.2], "rev-vdW-DF2": [-5.3, -5.8, -6.1], "optB88-vdW": [-2.2, -3.3, -4.0], "spread": [3.1, 2.5, 2.1]}, "log10_rate_per_site_per_second_if_it_were_the_only_reaction": {"r²SCAN+rVV10": [1.5, 0.5, -0.2], "rev-vdW-DF2": [-1.1, -1.7, -2.0], "optB88-vdW": [1.9, 0.8, 0.1], "spread": [3.0, 2.5, 2.1]}}, {"equation": "Hf(NMe₂)₄ → Hf(NMe₂)₃* + NMe₂*", "note": "By r²SCAN+rVV10 at 150 °C its product mostly falls back, so its rate rests on the assumed further step, and would be higher if that is quicker, as when its parts move apart on the metal or one of them desorbs.", "vibrations": "estimated", "over_its_transition_state_from_the_bound_molecule": {"log10_prefactor_per_second_at_250_C": 9.6, "log10_rate_constant_per_second": {"r²SCAN+rVV10": [-12.3, -8.1, -5.3], "rev-vdW-DF2": [-13.9, -9.4, -6.4], "optB88-vdW": [-15.5, -10.7, -7.4], "spread": [3.2, 2.6, 2.1]}}, "log10_rate_per_site_per_second_if_it_were_the_only_reaction": {"r²SCAN+rVV10": [-24.5, -23.3, -22.4], "rev-vdW-DF2": [-27.4, -25.7, -24.4], "optB88-vdW": [-25.1, -23.8, -22.8], "spread": [2.9, 2.4, 2.0]}}]}}, "run_times": ["annealing of the layer with the learned potential PET-MAD and D3(BJ), 2 runs (140 to 154 atoms): 356 to 363 s each on 16 vCPUs (AMD EPYC, Intel Xeon).", "search for the precursor's poses on the layer with the learned potential PET-MAD and D3(BJ), 2 runs (177 to 191 atoms): 762 to 1,018 s each on 16 vCPUs (Intel Xeon).", "search for the precursor's reaction in the layer with the learned potential PET-MAD and D3(BJ), 4 runs (177 to 191 atoms): 2,593 to 3,038 s each on 16 vCPUs (Intel Xeon).", "r²SCAN+rVV10 relaxation of a molecule in the DFT code, with the learned potential PET-MAD choosing the steps (37 atoms): 169 s on 16 vCPUs (AMD EPYC).", "r²SCAN+rVV10 single point of a molecule in the DFT code, with a search for lower electronic states (37 atoms): 47 s on 16 vCPUs (AMD EPYC).", "r²SCAN+rVV10 relaxation, with the learned potential PET-MAD choosing the steps, 14 runs (140 to 191 atoms): 56 to 937 s each on 16 vCPUs (AMD EPYC, Intel Xeon).", "anneals by molecular dynamics, and relaxations with a learned potential, and not DFT, 10 runs (177 to 191 atoms): 93 to 164 s each on one shared H100.", "r²SCAN+rVV10 single point, with a search for lower electronic states, 12 runs (140 to 191 atoms): 1,115 to 1,658 s each on 16 vCPUs (AMD EPYC, Intel Xeon).", "r²SCAN+rVV10 search for a saddle in the DFT code, with the learned potential PET-MAD choosing the steps, 6 runs (177 to 191 atoms): 318 to 576 s each on 16 vCPUs (AMD EPYC).", "rev-vdW-DF2 single point, with a search for lower electronic states, 12 runs (140 to 191 atoms): 545 to 2,615 s each on 16 vCPUs (AMD EPYC, Intel Xeon).", "optB88-vdW single point, with a search for lower electronic states, 12 runs (140 to 191 atoms): 476 to 2,546 s each on 16 vCPUs (AMD EPYC, Intel Xeon).", "rev-vdW-DF2 single point of a molecule in the DFT code, with a search for lower electronic states (37 atoms): 23 s on 16 vCPUs (AMD EPYC).", "optB88-vdW single point of a molecule in the DFT code, with a search for lower electronic states (37 atoms): 24 s on 16 vCPUs (AMD EPYC)."]}